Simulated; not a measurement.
{"material": "amorphous Ge₂₈Sb₅Se₄₃Te₂₄", "nominal_atomic_percent": {"Ge": 28.0, "Sb": 5.0, "Se": 43.0, "Te": 24.0}, "how_its_cells_were_made": "A learned potential (a NEP) cooled 6 melts of about 100 atoms (starting temperature 1200 K) at 0.7 K/ps, under 0.3 GPa, and another, PET-MAD, annealed them. VASP, in r²SCAN+rVV10 without spin, then relaxed each glass's atoms and volume at 0 K. The melts were cooled under a load, which was chosen to bring six trial glasses near their measured densities. So fast a quench leaves more disorder than a real glass has, and the composition may really crystallise or unmix.", "cell": "Number 5 of 6. One cell's values scatter about the glass's.", "atoms_in_the_cell": {"Ge": 28, "Sb": 4, "Se": 43, "Te": 24}, "structure": {"method": "A learned potential's quench, last relaxed in r²SCAN+rVV10 by our DFT code.", "cubic_cell_side_angstrom": 14.586, "positions_angstrom": {"Ge": [[7.98, 8.58, 8.68], [6.05, 5.51, 13.16], [13.05, 0.67, 7.4], [1.07, 1.21, 0.91], [5.67, 11.38, 2.33], [7.97, 12.08, 4.9], [4.67, 14.36, 8.22], [10.47, 13.06, 13.53], [2.31, 11.12, 6.95], [0.41, 1.93, 10.66], [2.51, 10.36, 14.39], [3.83, 0.72, 11.18], [14.17, 4.94, 10.55], [5.67, 0.72, 5.03], [13.08, 0.04, 3.73], [3.3, 3.58, 1.54], [12.52, 3.23, 2.61], [11.37, 10.03, 12.26], [3.25, 5.67, 6.57], [2.55, 11.34, 3.34], [11.62, 3.89, 7.88], [0.24, 6.68, 1.71], [12.32, 8.23, 0.72], [7.59, 3.5, 2.49], [2.87, 4.72, 3.72], [2.53, 7.13, 12.95], [10.23, 0.96, 1.68], [9.25, 7.2, 13.89]], "Sb": [[6.92, 3.78, 11.26], [6.99, 5.62, 7.44], [2.54, 8.5, 9.02], [8.32, 11.94, 8.91]], "Se": [[4.58, 5.83, 8.51], [7.49, 10.26, 3.37], [13.36, 3.13, 11.92], [13.44, 2.9, 6.69], [9.99, 8.55, 1.15], [14.34, 0.06, 9.34], [6.78, 11.46, 6.86], [11.92, 2.0, 0.45], [9.6, 4.93, 14.52], [0.57, 5.41, 3.69], [13.07, 5.97, 0.29], [9.96, 9.96, 8.55], [3.72, 9.13, 12.61], [10.35, 12.13, 5.16], [9.32, 11.1, 12.85], [4.17, 6.56, 4.55], [4.09, 9.61, 7.19], [6.96, 7.72, 13.41], [7.49, 14.06, 3.76], [3.87, 9.75, 1.95], [7.2, 8.02, 6.51], [8.0, 1.63, 1.09], [2.41, 7.07, 0.78], [1.72, 0.7, 12.27], [1.38, 3.77, 9.51], [10.76, 0.2, 7.52], [3.91, 5.4, 12.1], [13.04, 10.04, 13.99], [6.29, 12.17, 0.16], [1.1, 10.48, 4.98], [13.75, 13.64, 5.79], [8.22, 6.42, 9.61], [3.92, 1.9, 9.17], [0.91, 10.56, 8.76], [13.8, 8.68, 2.53], [0.04, 1.8, 3.26], [3.45, 1.27, 1.75], [9.76, 0.41, 12.36], [2.8, 3.46, 5.76], [12.39, 5.75, 9.18], [6.7, 0.55, 7.3], [4.46, 12.63, 3.97], [11.01, 1.42, 3.93]], "Te": [[10.13, 5.05, 6.09], [10.75, 7.56, 11.77], [12.19, 6.46, 4.92], [10.23, 2.13, 9.22], [9.48, 5.21, 2.56], [3.95, 12.67, 13.9], [1.28, 3.81, 14.57], [1.05, 6.75, 7.36], [10.67, 9.69, 4.49], [6.6, 10.13, 10.25], [9.58, 3.87, 11.75], [4.53, 12.9, 10.45], [6.97, 3.11, 4.9], [12.33, 11.74, 10.54], [0.28, 7.26, 11.59], [12.99, 13.2, 12.77], [9.88, 12.97, 1.47], [2.7, 13.7, 6.6], [13.08, 12.64, 2.03], [5.62, 4.92, 1.18], [1.24, 12.91, 1.72], [5.73, 1.57, 12.95], [12.5, 8.73, 6.37], [7.44, 14.32, 11.58]]}}, "density": {"method": "The volume that VASP's r²SCAN+rVV10 gave after the learned potential's quench.", "known_error": "It was about 4% under the measured density in 32 chalcogenide glasses and films.", "g_per_cm3": 4.8}, "thermal_conductivity": {"method": "Calculated by the harmonic theory of Allen and Feldman, in r²SCAN+rVV10 without spin, by our plane-wave PAW DFT code. That relaxed the cell's atoms again at its volume, to 0.003 eV/Å, and found its force constants by perturbation theory, at 300 eV and Γ. They were interpolated to 4×4×4 wavevectors, with the long-ranged forces of the Born charges. A mode's diffusivity sums its couplings to the others by the heat flux, and we gave that sum's delta function a Gaussian's standard deviation of 0.36 meV, which is four spacings of the lower half of the modes. The modes have Bose–Einstein statistics, and the structure is frozen at every temperature. Anharmonicity, the long free paths of sound waves, any electrons' heat and a film's interfaces are left out.", "known_error": "It usually reads low, and it failed its check on changes. For about 35 chalcogenide glasses and films at room temperature, it gave a median of about 0.75 of the measured value, and 0.6 to 1.15 for eight in ten. Most bulk selenides read about 0.7, as did Ge₂Sb₂Te₅, the best-measured film, while one laboratory's films and two Te-rich glasses mostly read high. It followed the changes among bulk Ge–Ga–Se glasses, but among like tellurides it did worse than assuming none. Other temperatures are unchecked, and many such glasses soften or crystallise below 600 K.", "at_300_k_w_per_m_k": 0.14, "along_x_y_and_z_at_300_k_w_per_m_k": [0.149, 0.136, 0.135], "by_temperature_w_per_m_k": {"100 K": 0.128, "150 K": 0.134, "200 K": 0.137, "250 K": 0.139, "300 K": 0.14, "400 K": 0.141, "500 K": 0.141, "600 K": 0.141}}, "dielectric_response": {"method": "Perturbation theory in r²SCAN+rVV10 by our DFT code, on one shifted k-point, with the ions' part from the harmonic modes at Γ. One soft mode can dominate that part in a cell.", "known_error": "These weren't checked against measurements, and defect levels in a quenched cell's gap can inflate them. In 99 chalcogenide cells the electronic constant was a median 6% above that of a method in VASP, and the static one 9%. In this cell, the program warned that the k-points may be too few for this response.", "electronic_dielectric_constant": 9.51, "static_dielectric_constant": 13.8, "mean_born_charges_e": {"Ge": 2.38, "Sb": 2.24, "Se": -1.42, "Te": -0.6}}, "run_times": ["r²SCAN+rVV10 relaxation, perturbation theory with a field and Allen–Feldman sums in our DFT code (99 atoms): 1,098 s on 16 vCPUs (AMD EPYC)."]}